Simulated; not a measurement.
{"formula": "C14H15NO2S", "space_group": "P-1", "property": "effective masses", "method": {"name": "r²SCAN+rVV10 without spin–orbit coupling or phonons, as the bare bands' conductivity masses, averaged over each edge's carriers at 300 K", "program": "The DFT code and BoltzTraP2 26.3.1"}, "notes": ["A carrier's mass is the harmonic mean over directions.", "The distance to the next band is the least at one k-point, among the states within 0.1 eV of the edge.", "A density-of-states mass gives the effective density of states at 300 K, and can lie under the conductivity mass where a band isn't parabolic.", "Coordinates of k are in the reciprocal axes of the conventional cell.", "The remaining notes are on the crystal's structure and ground state.", "In a crystal of molecules, the gap in r²SCAN+rVV10 was typically 35 to 45% narrower than by G₀W₀ in our tests."], "caution": "Some of these results are doubtful; see the notes after them.", "structure": {"cell": {"a": 9.152, "b": 9.143, "c": 9.532, "alpha": 93.18, "beta": 115.34, "gamma": 116.23}, "sites": [["C", "2i", 0.0358, 0.334, 0.0212], ["C", "2i", 0.0213, 0.8177, 0.0825], ["C", "2i", 0.1157, 0.1594, 0.9082], ["C", "2i", 0.0963, 0.2162, 0.5243], ["C", "2i", 0.1539, 0.4789, 0.6914], ["C", "2i", 0.1744, 0.4047, 0.5744], ["C", "2i", 0.2257, 0.4618, 0.1121], ["C", "2i", 0.2267, 0.953, 0.1918], ["C", "2i", 0.2308, 0.6542, 0.7413], ["C", "2i", 0.3052, 0.2867, 0.9986], ["C", "2i", 0.2728, 0.5107, 0.507], ["C", "2i", 0.3265, 0.7568, 0.6714], ["C", "2i", 0.3608, 0.4386, 0.1008], ["C", "2i", 0.3481, 0.686, 0.5533], ["H", "2i", 0.0413, 0.1673, 0.3944], ["H", "2i", 0.0693, 0.6462, 0.9715], ["H", "2i", 0.074, 0.0417, 0.8284], ["H", "2i", -0.0172, 0.1467, 0.5497], ["H", "2i", 0.077, 0.3987, 0.7443], ["H", "2i", 0.2156, 0.7114, 0.8328], ["H", "2i", 0.206, 0.1861, 0.5898], ["H", "2i", 0.2679, 0.5804, 0.1905], ["H", "2i", 0.2428, 0.0801, 0.2049], ["H", "2i", 0.2768, 0.937, 0.3133], ["H", "2i", 0.2888, 0.4541, 0.4154], ["H", "2i", 0.3256, 0.9695, 0.0257], ["H", "2i", 0.4092, 0.2674, 0.9884], ["H", "2i", 0.4211, 0.7666, 0.498], ["H", "2i", 0.5084, 0.5378, 0.1706], ["O", "2i", 0.3561, 1.0147, 0.8357], ["O", "2i", 0.4163, 0.0462, 0.605], ["N", "2i", 0.3443, 0.9394, 0.1314], ["S", "2i", 0.4311, 0.9797, 0.7408]], "relaxed_in": "r²SCAN+rVV10", "starting_structure": "a measured one from the Crystallography Open Database"}, "values": {"electron_mass_mₑ": 11, "electron_masses_by_direction_mₑ": {"at 16° from [11−1]": 6.5, "at 12° from b": 11, "at 18° from [101]": 29}, "electron_density_of_states_mass_mₑ": 8.3, "effective_density_of_conduction_states_at_300_K_per_cm3": 6.1e+20, "conduction_bottom_at": "zone-boundary point k = (0, 0.5, −0.5)", "distance_to_the_next_conduction_band_eV": 0.01, "hole_mass_mₑ": 9.7, "hole_masses_by_direction_mₑ": {"at 19° from the normal to the bc plane": 4.1, "at 15° from [1−11]": 25, "at 11° from c": 37}, "hole_density_of_states_mass_mₑ": 12, "effective_density_of_valence_states_at_300_K_per_cm3": 1.1e+21, "valence_top_at": "near k = (−0.4, 0.2, 0.53)", "distance_to_the_next_valence_band_eV": 0.0}, "ground_state": {"method": "r²SCAN+rVV10", "program": "dft", "energy_above_hull_meV_per_atom": 182, "magnetic_order": "none"}, "notes_on_the_results": {"notes": ["HSE06 puts the valence top at zone-boundary point k = (−0.5, 0.5, 0.5), so the holes' masses may differ from these.", "The remaining notes are on the crystal's structure and ground state.", "Its volume ends 7% smaller than in the measured structure from which it began. The calculation leaves out thermal and zero-point expansion."], "on_the_method": {"known_error": "We have no test on crystals of molecules or on bands as narrow as its electrons' and holes', whose masses depend strongly on the functional, and whose real carriers often hop as small polarons."}}, "run_times": {"this_property": ["r²SCAN+rVV10 single point with band energies, 6 runs (66 atoms, 3×3×3 k-mesh): from 17 s (bands at 1 k-point) to 1.7 min (bands at 320 k-points) on 16 vCPUs (Intel Xeon), summing to 7.0 min.", "BoltzTraP2, band interpolation and Boltzmann transport (66 atoms, 11 bands, 589 irreducible k-points): 7 s on 4 vCPUs (AMD EPYC).", "Together these used 1.9 vCPU-hours."]}}